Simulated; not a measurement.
{"formula": "Ca2ZnMoN4", "space_group": "Pmn2_1", "property": "piezoelectric response", "method": {"name": "r²SCAN, from the Berry phases and stresses of strained cells, the Born charges and the vibrations at Γ, at 0 K", "program": "dft", "known_error": "In our tests of r²SCAN on three crystals like wurtzite, d₃₃ was 2 to 20% from the measured one, and a soft crystal's coefficients, or those whose electrons' and atoms' parts largely cancel, can be much further off."}, "notes": ["The coefficients are the independent ones of one domain, in Voigt's notation, with x along a and y in the plane of a and b. e is for a held strain, and d for a free crystal. Both change sign in the inverted crystal.", "The remaining notes are on the crystal's structure and ground state.", "The gap in r²SCAN is typically 20 to 30% too narrow, by our tests."], "structure": {"cell": {"a": 6.979, "b": 6.316, "c": 5.451}, "sites": [["Ca", "4b", 0.2477, 0.1837, 0], ["Zn", "2a", 0, 0.3357, 0.4855], ["Mo", "2a", 0, 0.661, 0.9794], ["N", "2a", 0, 0.3984, 0.1231], ["N", "2a", 0, 0.6223, 0.6465], ["N", "4b", 0.2296, 0.8106, 0.0518]], "relaxed_in": "r²SCAN", "starting_structure": "a calculated one from the Alexandria database"}, "values": {"largest_longitudinal_e_C_per_m2": null, "largest_longitudinal_d_pC_per_N": null, "largest_shear_d_pC_per_N": null, "size_of_hydrostatic_d_pC_per_N": null, "largest_longitudinal_g_mV_m_per_N": null, "largest_thickness_coupling_k2_percent": null, "largest_shear_thickness_coupling_k2_percent": null, "largest_clamped_film_e31f_C_per_m2": null, "largest_harvesting_figure_GPa": null, "e_C_per_m2": null, "d_pC_per_N": null}, "ground_state": {"method": "r²SCAN", "program": "dft", "energy_above_hull_meV_per_atom": 41, "magnetic_order": "none"}, "notes_on_the_results": {"notes": ["No reliable coefficients were found. With the atoms free, the lowest eigenvalue of the elastic constants, which counts a shear's constant twice, is −17.1 GPa, and still −11.5 GPa with the vibrations and strains stiffened by their likely error, so in this method the structure is mechanically unstable. The lowest eigenvalue belongs to the strain ε₆, with x along a and y in the plane of a and b. What the strained cells gave in r²SCAN follows. Those numbers are for a cell that is held in this shape, and don't count as results. Elastic constants, with the atoms free and no field: C₁₁ = 165, C₁₂ = 73.9, C₁₃ = 73.6, C₂₂ = 168, C₂₃ = 101, C₃₃ = 131, C₄₄ = 52.0, C₅₅ = 38.2 and C₆₆ = −8.6 GPa. Piezoelectric stress coefficients, with x along a and y in the plane of a and b: e₁₅ = 0.56, e₂₄ = 0.20, e₃₁ = 0.44, e₃₂ = 0.75 and e₃₃ = −1.12 C/m²."]}, "run_times": {"this_property": ["r²SCAN DFPT Γ-point phonons, permittivity and Born charges with their ground state (16 atoms, 72 k-points, further k-points of its own for the field's response): 73 s on 16 vCPUs (Intel Xeon).", "r²SCAN single point with Berry-phase polarisation, 7 runs (16 atoms, 80 k-points): 25 to 35 s each on 4 vCPUs (Intel Xeon), summing to 3.6 min.", "Together these used 34 vCPU-minutes."]}}